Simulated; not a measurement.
{"property": "capture of carriers at a defect's level", "host": "diamond", "formula": "C", "space_group": "Fd-3m", "defect": "Al on a site of C next to an interstitial C", "symbol": "Al_C–C_i", "level": "(0/-1)", "series": ["Capture at the levels of Al_C–C_i in diamond", "Capture at the (0/-1) level of Al_C in diamond, alone and with a neighbouring defect", "Capture at the (0/-1) level of C_i in diamond, alone and with a neighbouring defect"], "method": "Every value is calculated by DFT, and not measured, in our plane-wave PAW DFT code. Each is under its method's name: the screened hybrid HSE06; DD-r²SCAN, which is r²SCAN with a share of 1/ε∞ = 0.173 of unscreened exact exchange; the middle-range hybrid HISS; or plain r²SCAN, whose gap is too narrow. The cell has 216 sites, on r²SCAN's lattice, with a shifted 2×2×2 k-mesh and smooth cutoffs centred on 390 eV (HSE06, DD-r²SCAN, HISS and r²SCAN). Each charge's start came from a search of many sites, shapes and spins in r²SCAN and HSE06, on an earlier build. HSE06 relaxed those starts. To find two states that a downhill path joins, one charge's structure is then given the other charge and relaxed. Each method relaxed both states at those spins, and followed each along the line through the minima, with closed shells kept unpolarised. Lower electronic states were searched for at both minima's structures, and not at the other points. The points take a looser SCF tolerance than the default, which moved a test's energy by under 0.2 meV. Where the carrier leaves its orbital on the defect, the difference of the two curves is extended as a straight line. Levels have Kumagai and Oba's correction (Phys. Rev. B 89, 195205), and count from that method's own band edges. Cross-sections follow Alkauskas, Yan and Van de Walle (Phys. Rev. B 90, 075202), on each method's anharmonic curves. All take HSE06's electron–phonon coupling with the bands within 26 meV of the edge, uncorrected for the cell's charge, and a point charge's Sommerfeld factor at HSE06's harmonic mean mass. That analysis is by our own code. There is no spin–orbit coupling, dispersion term, vibrational entropy or narrowing of the gap by vibrations.", "lab_check": {"result": "This kind missed most of the marks that were set before it was compared with measurements. Only its levels passed. The figures are HSE06's, mostly for Si, Ge and GaN, and no gate oxide or silicon nitride was checked.", "levels": "Passed in HSE06 and DD-r²SCAN, and missed in the other two. 55 of 57 were found, and missed by 0.13 eV on average (10% of the gap), and by up to 0.67. DD-r²SCAN's missed by 0.13, HISS's by 0.18 and r²SCAN's by 0.28. Differences within a host missed by 0.14 eV, which is 90% of their mean size, though those over 0.2 eV had the right sign in 93% of pairs. The only three in oxides (Ga₂O₃ and ZnO) were all about 0.4 eV too shallow (34 to 71% of their depth). HSE06's gaps of GaN and AlN are 8% too narrow, and the other hybrids' 5 to 16% too wide. Oxides' gaps may be further off.", "relaxation_energies": "Missed. 20 were too large by 0.17 eV on average (53% of the measured mean), as an offset and not a factor, and the other hybrids' were larger still. In GaN about 0.07 eV of that comes from how the measured ones are defined. Changes within a host were good to 28%, and those over 0.1 eV had the right sign in 96% of pairs. Ten phonon energies were 37% too low, largely as they leave out the ions beyond the cell.", "light": "Missed. All 16 energies were too low, by 0.45 eV on average (17%; DD-r²SCAN's missed by 12% and HISS's by 11%) and by up to 1.3 in ZnO, though changes over 0.2 eV within a host all had the right sign. Ten widths in GaN were within 11% on average, but their order was unreliable.", "cross_sections": "Missed badly. 30 of 44 got a value. The 16 that release under three times their relaxation energy were off by a median factor of 10, and by up to 10⁵. The other 14 were off by a median factor of about 6,000, and by up to 10¹⁰ or more, nearly all too low, as were all 7 at attractive centres.", "barriers": "Missed. The cross-sections' own had a value for only 11, which missed by 0.02 eV on average, or as much as their size. Of the 16 classical barriers on the curves, 8 were under 0.1 eV, and the rest were 0.12 to 2.3 eV. So a high barrier or a small cross-section here doesn't show that the real capture is slow."}, "known_error": "A random sample, of 69 levels of 25 defects, was repeated in HSE06 in a cell about twice as large, at one k-point. In gaps over 2 eV the levels moved by 0.3% of the gap on average, the relaxation energies by 1.5% of their mean and the barriers by 5% of theirs. In narrower gaps those were 1.3%, 7% and 27%, the last mostly in a few cases. Cross-sections typically moved under twofold, but at worst by over 10⁵ (in Ge). By the later, fuller set of those repeats, about one in nine distances between the minima, and one in seven Huang–Rhys factors, moved by 10% or more. Searching 26 crossings in all coordinates changed their barriers by about 20% of their mean, and lowered 5 by over 0.1 eV. In a small cell, VASP's HSE06 repeated 172 sums of the two relaxation energies to 0.3% of their mean in the wider gaps, and to 0.5% in the narrower. In one more it ended in another electronic state, and was 55% higher. A barrier that rests on an extended curve is rough. Searching 61 defects again, with three times the random moves, found a lower state at 7 of their 183 stable charges (4%).", "definitions": "Q is the mass-weighted distance along the straight line from the higher charge's minimum (x = 0) to the lower's (x = 1). A charge's relaxation energy is its energy at the other's structure above its own minimum. Its phonon energy is from the cell's curvature along Q about that minimum, and its Huang–Rhys factor counts the phonons in its relaxation. A barrier on the curves is the least classical energy at which the two states meet, with the carrier at its band's edge. Tunnelling or a crossing off the line can make a real activation energy far lower, and a repulsive centre's field adds to it. Marcus's is (released − λ)²/4λ, for the mean relaxation energy λ, where the two are within twofold. A capture is inverted if it releases more than the final charge's relaxation energy. Light's energies are vertical ones, between the level and that band's edge. They're given where they lie in the gap and both charges keep the carrier on the defect, and don't show that it glows. A width is at half height, for a Gaussian. It takes one vibration along the line for all those in the cell, and so is narrower than they would give wherever soft and stiff ones both take part. A cross-section is for direct capture by many phonons alone, into one final structure, and is the coefficient over √(3kT/m), with the density-of-states mass. It leaves out capture through excited or hydrogen-like states, other vibrations, Auger capture and light, so a real one can be far larger. The carrier is taken to be in its band, though many oxides trap holes by themselves. A host's atom between the sites, with an empty site beside it, has sometimes just swung aside by about 1 Å, with its bonds whole. A small v is a vacancy.", "notes_with_values_in_HSE06_unless_they_name_another_method": ["Some of these results are doubtful; see the notes after them."], "band_gap_eV": {"HSE06": 5.29, "DD-r²SCAN": 5.59, "HISS": 6.02, "r²SCAN": 4.36}, "level_above_valence_band_eV": {"HSE06": 2.47, "DD-r²SCAN": 2.45, "HISS": 2.74, "r²SCAN": 1.88}, "distance_between_the_minima_u½Å": {"HSE06": 1.6, "DD-r²SCAN": 1.64, "HISS": 1.73, "r²SCAN": 1.55}, "longest_move_of_an_atom_Å": {"HSE06": 0.21, "DD-r²SCAN": 0.22, "HISS": 0.24, "r²SCAN": 0.21}, "states": [{"charge": 0, "net_spin_μB": 1, "structure_in_HSE06": "One Al lies on a 4-fold site of C, with 5 C at 1.78 to 2.18 Å. One C lies 0.75 Å from a 4-fold site of C, with 3 C at 1.29 to 1.36 Å. Those two atoms are 2.86 Å apart. Of the host's other atoms, these have drawn apart: C–C from 1.54 to 2.44 Å.", "relaxation_energy_eV": {"HSE06": 0.77, "DD-r²SCAN": 0.79, "HISS": 0.93, "r²SCAN": 0.64}, "phonon_energy_meV": {"HSE06": 64, "DD-r²SCAN": 64, "HISS": 68, "r²SCAN": 59}, "Huang_Rhys_factor": {"HSE06": 12.0, "DD-r²SCAN": 12.0, "HISS": 14.0, "r²SCAN": 11.0}}, {"charge": -1, "net_spin_μB": 0, "structure_in_HSE06": "One Al lies on a 4-fold site of C, with 5 C at 1.79 to 2.28 Å. One C lies 0.69 Å from a 4-fold site of C, with 3 C at 1.31 to 1.39 Å. Those two atoms are 2.59 Å apart. Of the host's other atoms, these have drawn apart: C–C from 1.54 to 2.34 Å and C–C from 1.54 to 2.11 Å.", "relaxation_energy_eV": {"HSE06": 1.15, "DD-r²SCAN": 1.48, "HISS": 1.66, "r²SCAN": 1.28}, "phonon_energy_meV": {"HSE06": 67, "DD-r²SCAN": 68, "HISS": 69, "r²SCAN": 67}, "Huang_Rhys_factor": {"HSE06": 17.0, "DD-r²SCAN": 22.0, "HISS": 24.0, "r²SCAN": 19.0}}], "electron_capture": {"reaction": "Al_C–C_i(0) + e⁻ → Al_C–C_i(-1)", "centre": "neutral", "energy_released_eV": {"HSE06": 2.83, "DD-r²SCAN": 3.13, "HISS": 3.28, "r²SCAN": 2.48}, "barrier_rests_on_an_extended_curve_in": "HSE06, DD-r²SCAN, HISS and r²SCAN", "barrier_on_the_curves_eV": {"HSE06": "0.5 to 1.0, by where the extension begins"}, "Marcus's_barrier_eV": {"HSE06": 0.91, "DD-r²SCAN": 0.88, "HISS": 0.76}, "emitted_light_eV": {"HSE06": 1.68, "DD-r²SCAN": 1.66, "HISS": 1.62, "r²SCAN": 1.2}, "its_width_at_0_K_eV": {"DD-r²SCAN": 0.77, "HISS": 0.8, "r²SCAN": 0.73}, "absorbed_light_that_frees_the_carrier_eV": {"HSE06": 3.59, "DD-r²SCAN": 3.92, "HISS": 4.21, "r²SCAN": 3.11}, "direct_multiphonon_cross_section_at_300_K_cm²": {"DD-r²SCAN": 2.2e-19, "HISS": 5.8e-19, "r²SCAN": 9e-18}, "its_range_among_the_hybrids_in_decades": 0.4, "in_HSE06": {"coupling_eV_per_u½Å": 0.033, "coupling_taken_at": "Al_C–C_i(-1)", "Sommerfeld_factor_at_300_K": 1.0}}, "hole_capture": {"reaction": "Al_C–C_i(-1) + h⁺ → Al_C–C_i(0)", "centre": "attractive", "energy_released_eV": {"HSE06": 2.47, "DD-r²SCAN": 2.45, "HISS": 2.74, "r²SCAN": 1.88}, "barrier_on_the_curves_eV": {"HSE06": "not found, as the level stops moving", "DD-r²SCAN": "not found, as the level stops moving", "HISS": "not found, as the level stops moving", "r²SCAN": "not found, as the level stops moving"}, "Marcus's_barrier_eV": {"HSE06": 0.6, "DD-r²SCAN": 0.39, "HISS": 0.4}, "emitted_light_eV": {"HSE06": 1.7, "DD-r²SCAN": 1.67, "HISS": 1.81, "r²SCAN": 1.25}, "its_width_at_0_K_eV": {"HSE06": 0.34, "DD-r²SCAN": 0.34, "HISS": 0.36, "r²SCAN": 0.31}, "absorbed_light_that_frees_the_carrier_eV": {"HSE06": 3.62, "DD-r²SCAN": 3.93, "HISS": 4.4, "r²SCAN": 3.16}, "no_cross_section": "The curves give none."}, "agreement_between_methods": {"the_level_lies": {"in the gap's lower half": "HSE06, DD-r²SCAN, HISS and r²SCAN"}, "the_electron's_capture_is": {"inverted": "HSE06, DD-r²SCAN, HISS and r²SCAN"}, "the_hole's_capture_is": {"inverted": "HSE06, DD-r²SCAN, HISS and r²SCAN"}, "range_of_λ_among_the_hybrids_as_percent_of_its_mean": 30}, "atoms_in_HSE06": {"orbital_that_takes_the_carrier": "By Löwdin's projections at x = 0.5 and one k-point, which can make like atoms differ, it has 43% on C2 (mostly p) and 22% on C4 (mostly p), and 2% on the half of the atoms that is furthest from the defect.", "bonds_and_near_distances_that_change_most_Å_from_0_to_-1": ["C4–C2 1.720 → 2.113", "Al1–C2 2.180 → 2.277", "C4–Al1 1.895 → 1.815", "C8–C4 1.510 → 1.457", "C9–C4 1.510 → 1.457", "C3–C1 1.317 → 1.368"], "columns": "atom | place at x = 0, in Å from the defect's middle | move to x = 1, in Å | moments at x = 0 and 1, in μB", "nearest_atoms": ["C1 | 0.98 0.37 0.98 | -0.12 -0.01 -0.12 | 0.44 -0.42", "Al1 | -0.98 -0.37 -0.98 | 0.06 0.03 0.06 | 0.01 0.05", "C2 | 0.54 -0.77 0.54 | 0.10 -0.15 0.10 | 0.06 0.35", "C3 | 1.85 0.81 1.85 | -0.08 -0.02 -0.08 | 0.06 -0.04", "C4 | 0.07 0.82 0.07 | -0.09 0.15 -0.09 | 0.05 0.08", "C5 | 0.02 -1.38 -2.05 | 0.00 0.00 0.02 | 0.00 0.01", "C6 | -2.05 -1.38 0.02 | 0.02 0.00 0.00 | 0.00 0.01", "C7 | -2.00 0.70 -2.00 | 0.00 -0.02 0.00 | 0.00 0.01", "C8 | 0.81 1.52 -1.04 | -0.01 0.08 0.00 | 0.03 -0.01", "C9 | -1.04 1.52 0.81 | 0.00 0.08 -0.01 | 0.03 -0.01"]}, "curves_in_HSE06": {"columns": "x | Q in u½Å | the cell's energy in eV above its own minimum, of Al_C–C_i(0) | of Al_C–C_i(-1). Brackets mark a point that the curve leaves out, as one charge's electrons are changing their state there or before it, and a dash one that wasn't obtained.", "points": ["-1.06 | -1.70 | 2.656 | (3.803)", "-0.84 | -1.35 | 1.449 | (2.576)", "-0.60 | -0.97 | 0.644 | (1.761)", "-0.38 | -0.60 | 0.218 | (1.337)", "0.00 | 0.00 | 0.000 | (1.149)", "0.25 | 0.40 | 0.066 | 0.795", "0.50 | 0.80 | 0.233 | 0.351", "0.75 | 1.20 | 0.468 | 0.087", "1.00 | 1.60 | 0.766 | 0.000", "1.32 | 2.11 | (0.979) | 0.140", "1.65 | 2.65 | (1.563) | 0.608", "1.98 | 3.18 | (2.482) | 1.408", "2.33 | 3.73 | (3.786) | 2.598"]}, "host_crystal": {"primitive_cell_Å": ["0.0000 1.7799 -1.7799", "-1.7799 -1.7799 0.0000", "0.0000 1.7799 1.7799"], "supercell_matrix": [[-3, 0, 3], [-3, 0, -3], [-3, -6, -3]], "nearest_image_Å": 10.7, "means_over_directions_in_r²SCAN": {"optical_permittivity": 5.78, "static_permittivity": 5.78}, "masses_of_one_band_and_valley_in_HSE06": {"electron": {"density_of_states": 0.48, "harmonic_mean": 0.37}, "hole": {"density_of_states": 0.61, "harmonic_mean": 0.33}}}, "notes_on_the_results": {"notes_with_values_in_HSE06_unless_they_name_another_method": ["This Al_C–C_i(0) lies 0.04 eV above the lowest that was found at that charge. The level between the two charges' lowest states is at 2.50 eV from the valence band's edge.", "In the search for starts Al_C–C_i(-1) had another spin within 0.1 eV, so its spin is undecided.", "In r²SCAN the search's lowest Al_C–C_i(-1) had a net spin of 2 μB, but that method's values here are at HSE06's spin.", "Al_C–C_i(-1) has opposed moments, and may be a broken-symmetry stand-in for its true spin state.", "When the lowest Al_C–C_i(0) was given an electron, it relaxed to a state 1.27 eV above the lowest Al_C–C_i(-1).", "In HSE06, DD-r²SCAN, HISS and r²SCAN the level stops moving along the line before it reaches the valence band. An excited state, which an extended curve may follow, or other motions could still take it there, so this doesn't show that holes are captured slowly.", "In HSE06 the carrier changes its orbital on the defect between the minima. The curves keep to one orbital, so barriers beyond that change are less sure."]}, "run_times": ["HSE06 relaxation and search for lower electronic states in our DFT code, 4 runs (217 atoms): 22 to 42 s each on one H100.", "HSE06 in our DFT code: both charges' relaxations, the points of both curves, and the searches for lower electronic states (217 atoms): 269 s on one H100.", "HSE06 relaxation of the perfect supercell, and band edges in the primitive cell, in our DFT code (216 atoms): 9 s on one H200.", "HSE06 electron–phonon couplings with the band edges in our DFT code (217 atoms): 71 s on one H100.", "DD-r²SCAN in our DFT code: both charges' relaxations, the points of both curves, and the searches for lower electronic states (217 atoms): 281 s on one H100.", "DD-r²SCAN relaxation of the perfect supercell, and band edges in the primitive cell, in our DFT code (216 atoms): 15 s on one H200.", "HISS in our DFT code: both charges' relaxations, the points of both curves, and the searches for lower electronic states (217 atoms): 243 s on one H100.", "HISS relaxation of the perfect supercell, and band edges in the primitive cell, in our DFT code (216 atoms): 27 s on one H200.", "r²SCAN in our DFT code: both charges' relaxations, the points of both curves, and the searches for lower electronic states (217 atoms): 1,444 s on 32 vCPUs (Intel Xeon 6975P-C).", "r²SCAN relaxation of the perfect supercell, and band edges in the primitive cell, in our DFT code (216 atoms): 27 s on 32 vCPUs (Intel Xeon)."]}